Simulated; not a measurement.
{"material": "amorphous Ge₀.₆Ti₀.₄O₂ on GaN", "family": "amorphous insulators on GaN and silicon carbide", "design": {"channel": "GaN", "host": "Ge", "guest": "Ti", "share": 0.4, "nitrogen": 0}, "what": "one cell of amorphous Ge₀.₆Ti₀.₄O₂", "formula": "Ti15Ge22O74", "method": "Quenched from the melt with the learned potential PET-MAD, which also gave the vibrations, and relaxed with its cell in r²SCAN (our DFT code). The gap with vibrations is from one snapshot, so its difference from the gap at rest is noisy. A gap is at Γ. It passes over one filled level for every 20 anions, and up to as many empty ones that are spread over fewer than ten atoms. The optical permittivity is from r²SCAN in VASP.", "check_against_measurements": {"summary": "Barriers for holes were compared with 18 photoemission values from three groups, mostly of simple oxides on GaN. A change of insulator within one group's values was 0.63 eV off, against 1.03 eV for predicting no change, but among the metal oxides alone it was hardly better than predicting no change. Barriers for electrons failed the same check (1.6 eV off, no better than no change), and oxynitrides, the interface's own dipole and the other properties are unchecked.", "properties": {"barrier for holes": {"bar": "missed, with an error in a change of 0.63 eV, where 0.5 was allowed and predicting no change gives 1.03", "least_change_taken_as_resolved": "0.65 eV"}}, "failed": {"barrier for electrons": "an error in a change of 1.63 eV, against a bar of 0.50 and 1.60 for predicting no change"}}, "known_limit": "Against 12 measured cases on GaN and SiC, ten of this method's conduction edges were within about 0.8 eV, as often high as low. MgO's was about 3 eV too low, and that of an oxide of Al and Ti 1.5 eV too high. So a change in the barrier for electrons between insulators was no better than predicting none.", "caveats": ["By our own rule, a cell is partly crystallised if its cations' strongest Bragg peak is over half a perfect crystal's. Glassy ones have 0.15 to 0.4 of it, and some lie between.", "The hybrid's gaps of these glasses can miss those of real films by about 2 eV either way. Silica's is 9.9 eV against a measured 8.9 (Afanas'ev and Stesmans, 2000), and MgO's barriers on GaN are 2.3 eV for holes and 0.1 for electrons, against a measured 1.2 and 2.8 (Supardan and colleagues, 2019)."], "quench_ps": 14.4, "partly_crystallised": false, "density_g_cm3": 3.118, "optical_permittivity_zz": 2.911, "gap_ev": {"r2scan": 3.688, "hse06": 4.987, "dielectric_dependent_pbe0": 6.729, "dielectric_dependent_pbe0_with_vibrations": 6.543}, "cations": {"Ge": {"anions_around": 4.045, "median_bond_angstrom": 1.75}, "Ti": {"anions_around": 4.867, "median_bond_angstrom": 1.842}}, "largest_force_left_ev_angstrom": 0.056, "structure_from_learned_potential": {"lattice_angstrom": [[12.348, 0.0, 0.0], [0.0, 12.348, 0.0], [0.0, 0.0, 12.348]], "sites_fractional": [["Ge", 0.1109, 0.2045, 0.1902], ["O", 0.7931, 0.1274, 0.0437], ["Ti", 0.3269, 0.2958, 0.2657], ["O", 0.1751, 0.1041, 0.5733], ["O", 0.6121, 0.0521, 0.366], ["Ge", 0.4213, 0.0733, 0.1438], ["Ge", 0.3365, 0.9486, 0.9551], ["O", 0.4492, 0.3465, 0.1979], ["O", 0.3108, 0.0093, 0.0838], ["O", 0.0586, 0.738, 0.0801], ["O", 0.7206, 0.3265, 0.7645], ["Ti", 0.7899, 0.9524, 0.9743], ["Ti", 0.7416, 0.6972, 0.0251], ["O", 0.3731, 0.5178, 0.6611], ["O", 0.508, 0.754, 0.1184], ["O", 0.0646, 0.3217, 0.2576], ["O", 0.1212, 0.8595, 0.5584], ["O", 0.6453, 0.2773, 0.9731], ["O", 0.4258, 0.148, 0.267], ["Ge", 0.6068, 0.2853, 0.8379], ["O", 0.1145, 0.0945, 0.2799], ["O", 0.6587, 0.22, 0.5697], ["Ge", 0.3685, 0.584, 0.5377], ["Ge", 0.6113, 0.918, 0.6532], ["O", 0.8763, 0.7706, 0.6762], ["O", 0.9468, 0.5895, 0.5334], ["O", 0.8467, 0.5864, 0.7525], ["O", 0.6516, 0.1855, 0.1882], ["O", 0.5922, 0.5795, 0.7147], ["O", 0.5838, 0.81, 0.7375], ["Ti", 0.7752, 0.2857, 0.6348], ["Ti", 0.2905, 0.1958, 0.5648], ["O", 0.0243, 0.7467, 0.8519], ["O", 0.985, 0.017, 0.448], ["O", 0.3011, 0.4291, 0.8378], ["Ge", 0.5637, 0.3112, 0.5171], ["Ge", 0.9937, 0.0263, 0.3083], ["O", 0.5029, 0.6131, 0.5013], ["Ti", 0.1669, 0.7435, 0.8767], ["O", 0.3851, 0.5134, 0.037], ["O", 0.2769, 0.4316, 0.2435], ["O", 0.3551, 0.1999, 0.7092], ["Ti", 0.5536, 0.9153, 0.3544], ["Ge", 0.9595, 0.6309, 0.087], ["O", 0.4123, 0.9171, 0.3881], ["O", 0.4997, 0.3629, 0.789], ["Ge", 0.3306, 0.5463, 0.9116], ["Ge", 0.8476, 0.642, 0.6207], ["Ti", 0.5785, 0.6776, 0.2184], ["Ti", 0.3709, 0.3792, 0.716], ["O", 0.2918, 0.7016, 0.526], ["Ge", 0.5705, 0.1703, 0.3013], ["O", 0.6132, 0.7897, 0.3125], ["O", 0.4996, 0.0124, 0.6705], ["Ti", 0.4174, 0.966, 0.5291], ["Ge", 0.4411, 0.1028, 0.7686], ["Ge", 0.952, 0.4029, 0.2282], ["O", 0.9768, 0.9909, 0.679], ["Ge", 0.9662, 0.8364, 0.1392], ["O", 0.3249, 0.903, 0.6191], ["O", 0.8843, 0.1008, 0.2574], ["O", 0.6877, 0.6197, 0.1379], ["O", 0.5625, 0.8975, 0.5191], ["O", 0.2655, 0.2778, 0.4152], ["O", 0.8242, 0.0213, 0.8503], ["O", 0.3007, 0.5017, 0.4453], ["O", 0.4889, 0.1434, 0.0438], ["O", 0.6427, 0.4287, 0.5454], ["O", 0.914, 0.9382, 0.0585], ["O", 0.856, 0.3184, 0.1665], ["O", 0.0176, 0.1772, 0.0871], ["O", 0.7401, 0.9688, 0.6441], ["O", 0.5621, 0.2878, 0.3771], ["Ti", 0.3998, 0.482, 0.1778], ["O", 0.2365, 0.3407, 0.6154], ["O", 0.872, 0.3716, 0.5594], ["Ti", 0.8863, 0.7189, 0.8189], ["O", 0.8732, 0.7257, 0.1603], ["O", 0.2274, 0.8643, 0.9366], ["O", 0.5123, 0.9647, 0.1878], ["O", 0.7274, 0.6397, 0.5435], ["O", 0.3437, 0.0417, 0.8494], ["O", 0.0822, 0.4231, 0.4645], ["O", 0.898, 0.4607, 0.345], ["O", 0.2085, 0.6156, 0.9338], ["O", 0.6454, 0.0117, 0.0013], ["O", 0.008, 0.8928, 0.2606], ["O", 0.4184, 0.6433, 0.8533], ["O", 0.2473, 0.2244, 0.1623], ["Ge", 0.6384, 0.1538, 0.047], ["Ge", 0.947, 0.4585, 0.4789], ["O", 0.4348, 0.3247, 0.5656], ["O", 0.5643, 0.1494, 0.8166], ["O", 0.2182, 0.7396, 0.7396], ["O", 0.3904, 0.1073, 0.5056], ["Ge", 0.8817, 0.1808, 0.1374], ["O", 0.6415, 0.665, 0.9238], ["Ge", 0.2338, 0.7951, 0.6128], ["Ge", 0.8468, 0.0338, 0.7128], ["Ti", 0.0687, 0.9969, 0.5661], ["Ge", 0.2165, 0.3963, 0.4843], ["O", 0.8033, 0.8129, 0.9033], ["O", 0.8513, 0.1674, 0.6688], ["O", 0.9968, 0.5083, 0.1415], ["O", 0.7031, 0.8381, 0.0723], ["Ge", 0.6131, 0.5637, 0.5763], ["O", 0.8725, 0.6226, 0.9739], ["O", 0.464, 0.8864, 0.9547], ["Ti", 0.5587, 0.8835, 0.0674], ["Ti", 0.5527, 0.681, 0.8096], ["O", 0.482, 0.5756, 0.257]]}, "structure_after_r2scan": {"lattice_angstrom": [[12.416, -0.026, 0.048], [-0.026, 12.217, 0.08], [0.048, 0.08, 12.289]], "sites_fractional": [["Ge", 0.1046, 0.1948, 0.192], ["O", 0.7905, 0.1278, 0.0429], ["Ti", 0.3206, 0.2905, 0.262], ["O", 0.1711, 0.1083, 0.5792], ["O", 0.6062, 0.0506, 0.3687], ["Ge", 0.4209, 0.0686, 0.1429], ["Ge", 0.3378, 0.949, 0.9513], ["O", 0.4427, 0.3428, 0.1939], ["O", 0.3113, 0.0041, 0.0825], ["O", 0.0506, 0.7363, 0.0997], ["O", 0.7225, 0.3368, 0.7632], ["Ti", 0.7863, 0.9447, 0.9815], ["Ti", 0.7389, 0.6838, 0.0254], ["O", 0.3753, 0.5283, 0.6543], ["O", 0.5012, 0.7454, 0.1185], ["O", 0.0614, 0.3102, 0.266], ["O", 0.1232, 0.8683, 0.5453], ["O", 0.6455, 0.2783, 0.9729], ["O", 0.4228, 0.1438, 0.2661], ["Ge", 0.6093, 0.2928, 0.8373], ["O", 0.1045, 0.079, 0.2777], ["O", 0.6772, 0.2424, 0.5611], ["Ge", 0.3727, 0.5927, 0.5284], ["Ge", 0.6141, 0.9185, 0.6526], ["O", 0.8869, 0.7758, 0.6833], ["O", 0.9466, 0.5995, 0.5318], ["O", 0.8445, 0.5871, 0.7516], ["O", 0.648, 0.1833, 0.1879], ["O", 0.5953, 0.5778, 0.7039], ["O", 0.5916, 0.8101, 0.7409], ["Ti", 0.7897, 0.2889, 0.642], ["Ti", 0.2875, 0.1951, 0.566], ["O", 0.0261, 0.7405, 0.8673], ["O", 0.9744, 0.0282, 0.4571], ["O", 0.3025, 0.4313, 0.8298], ["Ge", 0.5788, 0.33, 0.5082], ["Ge", 0.9797, 0.0226, 0.3161], ["O", 0.5039, 0.639, 0.4976], ["Ti", 0.1701, 0.7423, 0.8668], ["O", 0.3881, 0.5116, 0.0319], ["O", 0.2708, 0.4275, 0.2379], ["O", 0.3604, 0.2048, 0.7049], ["Ti", 0.5517, 0.9105, 0.3543], ["Ge", 0.9562, 0.6252, 0.0942], ["O", 0.4119, 0.9116, 0.3921], ["O", 0.5018, 0.372, 0.795], ["Ge", 0.3337, 0.5455, 0.9061], ["Ge", 0.8495, 0.6513, 0.6218], ["Ti", 0.5732, 0.6702, 0.2196], ["Ti", 0.3802, 0.3859, 0.7087], ["O", 0.2833, 0.7014, 0.5108], ["Ge", 0.5662, 0.1696, 0.3014], ["O", 0.6115, 0.7847, 0.3104], ["O", 0.5016, 0.0122, 0.6707], ["Ti", 0.419, 0.9648, 0.5308], ["Ge", 0.4467, 0.1083, 0.7663], ["Ge", 0.9528, 0.3963, 0.2354], ["O", 0.9791, 0.987, 0.6869], ["Ge", 0.952, 0.8288, 0.1557], ["O", 0.3272, 0.896, 0.6205], ["O", 0.8748, 0.1001, 0.2615], ["O", 0.6786, 0.6075, 0.1385], ["O", 0.5639, 0.8948, 0.5205], ["O", 0.2663, 0.2781, 0.415], ["O", 0.8226, 0.0132, 0.8551], ["O", 0.3183, 0.5, 0.4362], ["O", 0.4892, 0.1404, 0.0422], ["O", 0.6487, 0.4566, 0.5079], ["O", 0.904, 0.9331, 0.0728], ["O", 0.8536, 0.3178, 0.1721], ["O", 0.0115, 0.175, 0.0881], ["O", 0.7418, 0.9727, 0.6423], ["O", 0.5582, 0.2889, 0.374], ["Ti", 0.3951, 0.48, 0.1747], ["O", 0.246, 0.3454, 0.6109], ["O", 0.8894, 0.3778, 0.5724], ["Ti", 0.8906, 0.7152, 0.8242], ["O", 0.8608, 0.7139, 0.1648], ["O", 0.23, 0.8663, 0.922], ["O", 0.5088, 0.958, 0.1892], ["O", 0.7303, 0.6664, 0.5454], ["O", 0.3495, 0.0496, 0.8506], ["O", 0.094, 0.4432, 0.4635], ["O", 0.9015, 0.4558, 0.3528], ["O", 0.2149, 0.6184, 0.9317], ["O", 0.6446, 0.0069, 0.0059], ["O", 0.9802, 0.8834, 0.2819], ["O", 0.4218, 0.6441, 0.8473], ["O", 0.2406, 0.2147, 0.1634], ["Ge", 0.6379, 0.1521, 0.0465], ["Ge", 0.9565, 0.4659, 0.4835], ["O", 0.4563, 0.3394, 0.5711], ["O", 0.5705, 0.1554, 0.8093], ["O", 0.2021, 0.732, 0.7239], ["O", 0.3869, 0.1069, 0.506], ["Ge", 0.8763, 0.1795, 0.1391], ["O", 0.6442, 0.6515, 0.9197], ["Ge", 0.2295, 0.7948, 0.6005], ["Ge", 0.8483, 0.0287, 0.718], ["Ti", 0.064, 0.0013, 0.5685], ["Ge", 0.2248, 0.4024, 0.4797], ["O", 0.8059, 0.8042, 0.9095], ["O", 0.8564, 0.166, 0.6806], ["O", 0.9998, 0.5028, 0.1484], ["O", 0.6968, 0.8272, 0.0699], ["Ge", 0.6168, 0.5829, 0.5635], ["O", 0.8726, 0.6114, 0.9797], ["O", 0.4633, 0.8841, 0.9529], ["Ti", 0.5546, 0.8763, 0.0676], ["Ti", 0.5579, 0.6751, 0.805], ["O", 0.4756, 0.5686, 0.2612]]}, "run_times": ["r²SCAN and HSE06 on the channel's crystal in our DFT code (4 atoms): 11 s on 16 vCPUs (Intel Xeon).", "melt, quench and vibrations of the glass with PET-MAD, 6 runs (111 atoms): 1,982 to 6,441 s each on 4 vCPUs (AMD EPYC).", "r²SCAN relaxation of the glass in our DFT code, 6 runs (111 atoms): 263 to 466 s each on 16 vCPUs (Intel Xeon).", "levels of the glass in our DFT code, once with HSE06 and twice with dielectric-dependent PBE0, 6 runs (111 atoms): 652 to 843 s each on 16 vCPUs (Intel Xeon).", "melt and quench of the insulator on the channel with PET-MAD, 10 runs (297 atoms): 1,392 to 2,674 s each on 16 vCPUs (AMD EPYC).", "r²SCAN relaxation of the stack in our DFT code, 10 runs (387 atoms): 371 to 1,513 s each on 16 vCPUs (AMD EPYC, Intel Xeon)."]}